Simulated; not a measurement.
{"step": "BH2N(C(CH3)(NCH3))(CH3)* → Me-amd* + BH2*", "abbreviations": {"Me-amd": "N,N'-dimethylacetamidinate, C4H9N2"}, "face": "Cu(111)", "about": "Part of a network of reactions for the thermal atomic layer deposition of Cu on itself. The slab was cut from the crystal at rev-vdW-DF2's lattice (a = 3.608 Å), and is 6.2 Å thick, with its lowest 50% of atoms held. In rev-vdW-DF2's tests of this slab with Cl, CO and an adatom, a finer k-mesh than the energies' moved an energy of adsorption by up to 0.02 eV (1.4%), a wider cell (where the site was the same) by 0.03 eV (2.2%), and more held layers by 0.04 eV (3.0%), where the percentages are of those energies' mean size.", "method": "Plane-wave PAW DFT in our DFT code. rev-vdW-DF2 made the structures and vibrations, from starts that learned potentials proposed, and r²SCAN+rVV10, optB88-vdW and RPBE are single points on those structures. optB88-vdW is close kin to rev-vdW-DF2, so their agreement shows little, and RPBE has no dispersion, so it binds large fragments too weakly. A star marks what is adsorbed. Each fragment is alone in its cell on a clean face, where a film that grows is crowded and rough. Energies are electronic, with no zero-point energy unless they say so. The slab is Cu64, with its lowest 32 atoms held, in a cell of 0.90 nm² by 25 Å, with a dipole correction. Its k-mesh is 2×2 shifted for structures and 4×4 shifted for energies, which are extrapolated from a Gaussian smearing of 0.2 eV. Each energy had a search for lower electronic states. rev-vdW-DF2's also tested for a magnet, and the other methods have spin only where it found one. Wavenumbers are with the slab held still, so by the reduced mass the stretch of a bond to one of its atoms is too low, by up to about half where that atom is much the lighter. Reactants and products are each at their lowest found, and apart, from runs that aren't among those timed here. Free molecules and solids were relaxed in rev-vdW-DF2 too, in cells and meshes of their own, and each method has one cutoff for them and the slab. Atoms count as bonded within 1.22 times the sum of their covalent radii plus 0.1 Å, and hollows of different stacking aren't told apart.", "search": "The learned potential PET-MAD began 18 scans and 40 guesses with the bonds half made, and refined the lowest, which it also tried at 24 other places. Another learned potential climbed from 32 copies of the lowest tops. DFT tried 4 of the lowest paths, and a lower one may exist. Moves between sites and conformers are taken to be faster than the step. One calculator jumped between all these structures, which is the likely cause of any warning on its trajectory's energy.", "known_errors": ["Against 15 barriers of small molecules on Ru, Rh, Ir and NiAl, derived from measurements (three are those of functionals that match molecular beams, one of them RPBE), the mean absolute error was 0.41 eV (46% of the mean size) in rev-vdW-DF2, 0.50 (55%) in r²SCAN+rVV10, 0.35 (39%) in optB88-vdW and 0.16 (18%) in RPBE. On average rev-vdW-DF2 put the 7 from the gas 0.56 eV (77%) too low, the 5 splittings on the surface 0.29 eV (31%) too low and the 3 recombinations 0.28 eV (22%) too high. In rev-vdW-DF2, 29 differences between them of over 0.2 eV (0.87 on average) were 58% off, and 86% had the right sign. So rev-vdW-DF2 missed our pass mark (0.2 eV and 25%, with differences under 50% off and 85% right in sign). RPBE met it. Trends between faces are barely tested. No measured case had a halogen, a precursor or a large ligand, or was on Mo or a silicide.", "A random 162 steps were searched again on PET-MAD alone, about three times as hard and from another seed. In rev-vdW-DF2 its top was over 0.1 eV lower (about 14% of a typical barrier) in 24, and that much higher in 11. Only 10 of the lower ones were converged saddles that lead to the products, and those were at most 0.5 eV lower.", "As a test of the program alone, VASP made r²SCAN+rVV10 single points on the same structures for 1099 steps of smaller fragments without spin. Its barriers differed from our DFT code's by a mean 0.004 eV (0.6% of their mean size), and by at most 0.03."], "outcome": "The top is a saddle that was converged on DFT's forces, with a negative curvature along its mode. DFT relaxations from its two sides gave the structures before and after it. Those could stop at 0.05 eV/Å, so either may be a shelf and no true minimum.", "top_above_the_reactants_eV": {"rev-vdW-DF2": 1.13, "r²SCAN+rVV10": 1.11, "optB88-vdW": 1.11, "RPBE": 1.11, "range": "0.02 eV, 2% of their mean size (0.02 eV without RPBE)"}, "top_above_the_free_molecule_eV": {"rev-vdW-DF2": -0.04, "r²SCAN+rVV10": -0.62, "optB88-vdW": -0.09, "RPBE": 1.53, "range": "2.15 eV, 377% of their mean size (0.58 eV without RPBE)", "signs": "differ, but only by RPBE's"}, "reaction_energy_eV": {"rev-vdW-DF2": 1.09, "r²SCAN+rVV10": 1.03, "optB88-vdW": 1.08, "RPBE": 0.93, "range": "0.16 eV, 15% of their mean size (0.06 eV without RPBE)", "signs": "agree"}, "rates": {"about": "By transition-state theory, at kT/h over the highest in free energy of the top and the two sides, with no tunnelling, diffusion or count of equivalent paths. Where two fragments meet, a constant is per site, and is to be multiplied by both coverages. The adsorbate's atoms vibrate harmonically on a rigid slab, with imaginary modes and those under 50 cm⁻¹ raised to that, which understates the entropy of what is loosely bound.", "°C": [200, 300, 400], "forward": {"rev-vdW-DF2_zero_point_change_to_the_top_eV": -0.1, "rev-vdW-DF2_prefactor_over_the_top_at_300_°C_per_s": "1.5e+13", "log10_rate_constant_per_s": {"rev-vdW-DF2": [2.0, 4.1, 5.5], "r²SCAN+rVV10": [2.3, 4.3, 5.7], "optB88-vdW": [2.3, 4.3, 5.7], "RPBE": [2.3, 4.3, 5.7], "range": [0.3, 0.2, 0.2], "range_without_RPBE": [0.3, 0.2, 0.2]}}, "backward": {"rev-vdW-DF2_zero_point_change_to_the_top_eV": 0.01, "rev-vdW-DF2_prefactor_over_the_top_at_300_°C_per_s": "1.6e+12", "log10_rate_constant_per_s": {"rev-vdW-DF2": [11.6, 11.7, 11.8], "r²SCAN+rVV10": [11.3, 11.5, 11.6], "optB88-vdW": [11.8, 11.9, 11.9], "RPBE": [10.2, 10.6, 10.8], "range": [1.6, 1.3, 1.1], "range_without_RPBE": [0.5, 0.4, 0.3]}}, "from_the_gas": {"about": "Of an ideal gas that is trapped at every collision, and then either leaves or takes this step, on 15 sites a nm².", "collisions_per_site_and_s_at_10_Pa": [8200.0, 7400.0, 6800.0], "log10_chance_per_collision": {"rev-vdW-DF2": [-4.8, -4.8, -4.8], "r²SCAN+rVV10": [0.0, -0.2, -0.6], "optB88-vdW": [-4.2, -4.3, -4.4], "RPBE": [-21.4, -18.5, -16.5], "range": [21.4, 18.3, 15.9], "range_without_RPBE": [4.8, 4.6, 4.2]}}}, "in_rev-vdW-DF2": {"apart": {"BH2N(C(CH3)(NCH3))(CH3)*": "B to 3 Cu; H to 1 Cu; N to 1 Cu", "BH2*": "B to 3 Cu; H to 1 Cu", "Me-amd*": "N to 1 Cu (×2)"}, "along_the_path": {"before": {"eV_against_the_top_on_the_structures_mesh": -1.14, "parting_B1–N4_Å": 1.5, "bonded": "B to 3 Cu; H to 1 Cu; N to 1 Cu"}, "top": {"eV_against_the_top_on_the_structures_mesh": 0.0, "parting_B1–N4_Å": 2.72, "bonded": "B to 3 Cu; H to 1 Cu; N to 1 Cu (×2)"}, "after": {"eV_against_the_top_on_the_structures_mesh": -0.04, "parting_B1–N4_Å": 3.27, "bonded": "B to 3 Cu; H to 1 Cu; N to 1 Cu (×2)"}}, "at_the_top": {"bonds_to_the_slab_Å": {"B1–Cu(s)": [2.03, 2.04, 2.48], "H3–Cu(s)": [1.84], "N4–Cu(s)": [1.98], "N14–Cu(s)": [1.97]}, "own_bonds_Å": {"B1–H2": 1.2, "B1–H3": 1.25, "N4–C5": 1.46, "N4–C9": 1.34, "C9–C10": 1.51, "C9–N14": 1.33, "N14–C15": 1.46}, "bader_charge_e": -0.6, "bader_charges_e": {"B1": 0.9, "N4": -1.1, "C5": 0.33, "C9": 1.02, "C10": 0.01, "N14": -1.1, "C15": 0.33}, "work_function_eV": {"clean": 5.02, "with_it": 3.86}, "d_band_centre_of_the_bonded_atoms_when_clean_eV": -2.44, "largest_move_of_a_slab_atom_Å": 0.19, "wavenumbers_cm-1": "143i 41 61 80 94 104 181 191 217 225 238 276 318 353 412 429 430 503 524 559 606 688 808 958 1002 1023 1065 1081 1098 1106 1125 1140 1345 1364 1372 1402 1408 1424 1429 1430 1439 1461 1483 2209 2534 2880 2882 2931 2938 2949 2952 2959 3022 3066", "structure_Å": "B1 0.00 0.00 1.54; H2 0.42 -0.60 2.50; H3 -0.65 1.01 1.86; N4 -2.37 -1.18 2.14; C5 -1.91 -2.34 2.91; H6 -2.73 -3.03 3.16; H7 -1.19 -2.90 2.30; H8 -1.39 -2.04 3.84; C9 -3.05 -0.22 2.77; C10 -3.29 -0.35 4.26; H11 -4.12 0.28 4.60; H12 -3.51 -1.39 4.53; H13 -2.39 -0.05 4.83; N14 -3.50 0.85 2.11; C15 -4.12 1.93 2.86; H16 -5.14 1.68 3.21; H17 -4.21 2.81 2.21; H18 -3.51 2.24 3.73; Cu(s) 0.48 -1.21 -0.02; Cu(s) -0.82 1.09 0.03; Cu(s) 1.71 0.99 0.06; Cu(s) -2.08 -1.20 0.19; Cu(s) -3.42 1.03 0.15"}}, "notes": ["In RPBE the reactant lies above the free molecule at this structure, so that method's rates here mean little.", "No barrier was sought between the gas and its adsorbed state."], "run_times": ["a search for a fragment's poses with the learned potential PET-MAD (82 atoms): 820 s on 16 vCPUs (AMD EPYC).", "a search for a step's saddles with the learned potential PET-MAD (82 atoms): 2,477 s on 16 vCPUs (Intel Xeon).", "rev-vdW-DF2 search for a saddle and its ends in our DFT code, with the learned potential PET-MAD choosing the steps, 2 runs (82 atoms): 498 to 1,447 s each on 16 vCPUs (AMD EPYC, Intel Xeon).", "rev-vdW-DF2 relaxation of a slab in our DFT code (64 atoms): 33 s on 16 vCPUs (AMD EPYC).", "rev-vdW-DF2 single point on a slab in our DFT code, with a search for lower electronic states, 3 runs (64 to 82 atoms): 22 to 475 s each on 16 vCPUs (AMD EPYC).", "r²SCAN+rVV10 single point on a slab in our DFT code, with a search for lower electronic states, 2 runs (64 to 82 atoms): 210 to 901 s each on 16 vCPUs (AMD EPYC, Intel Xeon).", "optB88-vdW single point on a slab in our DFT code, with a search for lower electronic states, 2 runs (64 to 82 atoms): 71 to 73 s each on 16 vCPUs (AMD EPYC, Intel Xeon).", "RPBE single point on a slab in our DFT code, with a search for lower electronic states, 2 runs (64 to 82 atoms): 50 to 56 s each on 16 vCPUs (AMD EPYC).", "searches for saddles and their ends with a learned potential, and not DFT (82 atoms): 35 s on one shared H100.", "rev-vdW-DF2 force constants of an adsorbate by finite differences in our DFT code, 3 runs (82 atoms): 628 to 1,505 s each on 16 vCPUs (AMD EPYC, Intel Xeon)."]}